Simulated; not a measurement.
{"formula": "FeSbTe", "space_group": "P2_1/c", "property": "phonon spectrum", "method": {"name": "harmonic phonons by finite displacements in r²SCAN", "program": "The DFT code for the forces and phonopy 4.13 for the interpolation, with our own scripts for the force constants and sums", "known_error": "In our tests on crystals that r²SCAN makes magnetic metals, the highest optical frequency at Γ, without any longitudinal shift, was typically 4% from the measured one and at worst 19% (12 crystals), but it gave a stable ferromagnet (hcp Co) a large imaginary mode in two programs."}, "notes": ["The force constants are from frozen waves at 8 distinct wavevectors, on a superlattice that is at least 12 Å across.", "The electrons are smeared by 0.15 eV, which weakens any anomaly that comes from the Fermi surface.", "The sums over the modes are given whether or not the crystal survives to each temperature, and leave out anharmonicity, thermal expansion, the electrons' part and the spins' part.", "The k-points can move a metal's low modes far: in our tests a denser mesh raised one by half in one metal, and made a large imaginary one real in another.", "An instability that the Fermi surface causes between the calculated wavevectors could be missed, as could a weak one to a uniform strain.", "The Debye temperature is that of a Debye spectrum with the same mean frequency, and can lie far from the usual one, which rests on the sound waves.", "The dispersion's lines are in the reciprocal axes of the conventional cell, and run from Γ up to the wave that doubles the primitive cell. A point with * is interpolated, which is least sure for the lowest branches, and can make a real mode imaginary.", "Wavevectors q are in the reciprocal axes of the conventional cell.", "The values leave out spin–orbit coupling.", "The remaining notes are on the crystal's structure and ground state.", "A non-collinear magnetic order, of which none was calculated, may be lower.", "r²SCAN can give a metal moments that are too large, or that the real one lacks, and can choose the wrong order."], "caution": "Some of these results are doubtful; see the notes after them.", "structure": {"cell": {"a": 6.573, "b": 6.41, "c": 6.565, "beta": 112.06}, "sites": [["Fe", "4e", 0.2474, 0.0008, 0.2469], ["Sb", "4e", 0.3581, 0.1459, 0.6417], ["Te", "4e", 0.1496, 0.6373, 0.3484]], "relaxed_in": "r²SCAN", "starting_structure": "a calculated one from the Materials Project"}, "values": {"has_imaginary_modes": false, "highest_frequency_cm-1": 267, "optical_frequencies_at_gamma_cm-1": [72, 73, 105, 106, 107, 111, 114, 118, 135, 136, 140, 146, 147, 151, 155, 156, 157, 163, 163, 166, 178, 206, 216, 227, 227, 231, 231, 231, 245, 248, 251, 252, 266], "frequencies_at_zone_boundary_cm-1": {"q = (0, 0, 1/2)": [48, 48, 69, 69, 104, 104, 112, 112, 118, 118, 121, 121, 128, 128, 130, 130, 145, 145, 158, 158, 162, 162, 172, 172, 218, 218, 230, 230, 239, 239, 244, 244, 250, 250, 255, 255], "q = (1/2, 0, 0)": [48, 49, 68, 70, 103, 104, 112, 114, 118, 119, 119, 122, 127, 129, 129, 130, 144, 146, 157, 160, 161, 164, 170, 172, 218, 219, 229, 232, 238, 241, 244, 247, 250, 250, 253, 255], "q = (0, 1/2, 0)": [67, 67, 78, 78, 92, 92, 112, 112, 117, 117, 119, 119, 123, 123, 133, 133, 142, 142, 153, 153, 170, 170, 172, 172, 209, 209, 234, 234, 235, 235, 245, 245, 248, 248, 265, 265], "q = (1/2, 0, 1/2)": [79, 79, 87, 87, 89, 89, 114, 114, 121, 121, 125, 125, 128, 128, 133, 133, 136, 136, 145, 145, 163, 163, 178, 178, 208, 208, 230, 230, 235, 235, 251, 251, 252, 252, 262, 262], "q = (1/2, 1/2, 1/2)": [82, 82, 91, 91, 97, 97, 102, 102, 113, 113, 121, 121, 132, 132, 142, 142, 151, 151, 159, 159, 160, 160, 162, 162, 204, 204, 227, 227, 240, 240, 251, 251, 253, 253, 265, 265], "q = (0, 1/2, 1/2)": [82, 82, 86, 86, 95, 95, 99, 99, 117, 117, 118, 118, 131, 131, 133, 133, 146, 146, 146, 146, 167, 167, 167, 167, 226, 226, 226, 226, 241, 241, 241, 241, 255, 255, 258, 258], "q = (1/2, 1/2, 0)": [84, 84, 85, 85, 95, 95, 99, 99, 117, 117, 118, 118, 130, 130, 134, 134, 145, 145, 148, 148, 166, 166, 169, 169, 225, 225, 228, 228, 241, 241, 242, 242, 255, 255, 258, 258]}, "dispersion_cm-1": {"(ζ, 0, 0)": {"ζ = 0": [0, 0, 0, 72, 73, 105, 106, 107, 111, 114, 118, 135, 136, 140, 146, 147, 151, 155, 156, 157, 163, 163, 166, 178, 206, 216, 227, 227, 231, 231, 231, 245, 248, 251, 252, 266], "ζ = 1/4*": [24, 39, 61, 67, 79, 103, 104, 111, 114, 116, 121, 130, 131, 131, 141, 144, 149, 151, 157, 158, 162, 165, 165, 174, 210, 224, 225, 229, 234, 236, 237, 246, 249, 252, 252, 262], "ζ = 1/2": [48, 49, 68, 70, 103, 104, 112, 114, 118, 119, 119, 122, 127, 129, 129, 130, 144, 146, 157, 160, 161, 164, 170, 172, 218, 219, 229, 232, 238, 241, 244, 247, 250, 250, 253, 255]}, "(0, ζ, 0)": {"ζ = 0": [0, 0, 0, 72, 73, 105, 106, 107, 111, 114, 118, 135, 136, 140, 146, 147, 151, 155, 156, 157, 163, 163, 166, 178, 206, 216, 227, 227, 231, 231, 231, 245, 248, 251, 252, 266], "ζ = 1/4*": [35, 43, 62, 80, 81, 93, 106, 110, 110, 117, 118, 128, 129, 138, 139, 140, 148, 152, 154, 156, 161, 168, 168, 177, 207, 214, 230, 230, 233, 233, 237, 248, 249, 250, 255, 267], "ζ = 1/2": [67, 67, 78, 78, 92, 92, 112, 112, 117, 117, 119, 119, 123, 123, 133, 133, 142, 142, 153, 153, 170, 170, 172, 172, 209, 209, 234, 234, 235, 235, 245, 245, 248, 248, 265, 265]}, "(0, 0, ζ)": {"ζ = 0": [0, 0, 0, 72, 73, 105, 106, 107, 111, 114, 118, 135, 136, 140, 146, 147, 151, 155, 156, 157, 163, 163, 166, 178, 206, 216, 227, 227, 231, 231, 231, 245, 248, 251, 252, 266], "ζ = 1/4*": [24, 39, 60, 67, 80, 102, 104, 111, 114, 115, 121, 129, 132, 132, 140, 144, 150, 150, 157, 159, 160, 165, 166, 174, 210, 224, 225, 229, 234, 235, 237, 245, 248, 251, 252, 262], "ζ = 1/2": [48, 48, 69, 69, 104, 104, 112, 112, 118, 118, 121, 121, 128, 128, 130, 130, 145, 145, 158, 158, 162, 162, 172, 172, 218, 218, 230, 230, 239, 239, 244, 244, 250, 250, 255, 255]}}, "density_of_states": {"bin_width_cm-1": 20, "percent_of_modes": [0, 1, 2, 5, 9, 13, 15, 11, 11, 0, 4, 12, 14, 3]}, "mean_frequency_cm-1": 162, "mean_frequency_by_element_cm-1": {"Fe": 222, "Sb": 131, "Te": 134}, "debye_temperature_of_the_mean_frequency_K": 311, "widest_gap_cm-1": 26, "branch_groups": [{"branches": 24, "range_cm-1": [0, 178], "kinetic_energy_percent": {"Te": 47, "Sb": 46}}, {"branches": 12, "range_cm-1": [204, 267], "kinetic_energy_percent": {"Fe": 86}}], "zero_point_energy_meV_per_atom": 30.1, "vibrational_free_energy_meV_per_atom": {"50 K": 30, "100 K": 26, "200 K": 7, "298 K": -23, "600 K": -158, "1000 K": -397}, "vibrational_entropy_J_per_K_mol_atoms": {"50 K": 3.1, "100 K": 11.2, "200 K": 24.7, "298 K": 33.8, "600 K": 50.7, "1000 K": 63.3}, "isochoric_heat_capacity_J_per_K_mol_atoms": {"50 K": 7.1, "100 K": 16.1, "200 K": 22.0, "298 K": 23.6, "600 K": 24.6, "1000 K": 24.8}, "isochoric_specific_heat_at_298_K_J_per_g_K": 0.232, "mean_on_site_force_constant_N_per_m": {"Fe": 169, "Sb": 137, "Te": 147}, "rms_displacement_along_one_axis_at_298_K_Å": {"Fe": 0.068, "Sb": 0.073, "Te": 0.07}, "rms_displacement_along_one_axis_at_0_K_Å": {"Fe": 0.039, "Sb": 0.035, "Te": 0.033}, "rms_displacement_by_axis_at_298_K_Å": {"Fe": {"a": 0.069, "b": 0.063, "c": 0.069}, "Sb": {"a": 0.074, "b": 0.069, "c": 0.074}, "Te": {"a": 0.071, "b": 0.066, "c": 0.071}}}, "ground_state": {"method": "r²SCAN", "program": "dft", "energy_above_hull_meV_per_atom": 82, "magnetic_order": "antiferromagnetic"}, "notes_on_the_results": {"notes": ["The zone's boundary is listed only where a wave doubles the cell. The softest mode there has 41% of its kinetic energy on Te, 41% on Sb and 18% on Fe, and moves the atoms mostly along a.", "It's calculated as a metal, without LO–TO splitting, so if the real crystal has a gap, the top of each band of modes may be too low.", "The forces are those of its calculated antiferromagnetic order at 0 K."]}, "run_times": {"this_property": ["r²SCAN single point, 82 runs (spin-polarised): from 77 s (12 atoms, 256 k-points) to 5.6 min (24 atoms, 128 k-points) on 16 vCPUs, summing to 4.4 h.", "phonopy, phonon spectrum and thermal properties from given force constants (12 atoms): 2 s on 4 vCPUs (AMD EPYC).", "phonopy, phonon density of states from given force constants (12 atoms): 2 s on 4 vCPUs (AMD EPYC).", "phonopy, phonon dispersion from given force constants (12 atoms): 2 s on 4 vCPUs (AMD EPYC).", "Together these used 70 vCPU-hours."]}}